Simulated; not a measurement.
{"formula": "AsSe", "space_group": "P-3m1", "property": "phonon spectrum", "method": {"name": "harmonic phonons by finite displacements in r²SCAN+rVV10", "program": "Our DFT code for the forces and phonopy 4.13 for the interpolation, with our own scripts for the force constants and sums", "known_error": "In our tests of r²SCAN, 11 of 136 crystals with a measured structure had an imaginary mode, and in 7 crystals whose lowest mode was at 20i to 73i cm⁻¹, VASP's lay within 9 cm⁻¹ of it."}, "notes": ["The force constants are from frozen waves at 4 distinct wavevectors, on a superlattice that is at least 7 Å across.", "The electrons are smeared by 0.15 eV, which weakens any anomaly that comes from the Fermi surface.", "The zone's boundary is listed only where a wave doubles the cell.", "In a metal an imaginary mode can depend on the functional: in our test on a compound without moments, one of about 70i cm⁻¹ in r²SCAN was a real 75 in PBEsol.", "The k-points can move a metal's low modes far: in our tests a denser mesh raised one by half in one metal, and made a large imaginary one real in another.", "The dispersion's lines are in the reciprocal axes of the conventional cell, and run from Γ up to the wave that doubles the primitive cell. A point with * is interpolated, which is least sure for the lowest branches, and can make a real mode imaginary. On a superlattice under 10 Å across, a low mode with * can be off by half or more, as one was in our test of HfVGe.", "A negative frequency is an imaginary one."], "caution": "Some of these results are doubtful; see the notes after them.", "structure": {"cell": {"a": 3.76, "c": 22.544}, "sites": [["As", "2c", 0, 0, 0.1303], ["As", "2d", "1/3", "2/3", 0.2856], ["As", "2d", "1/3", "2/3", 0.529], ["Se", "2c", 0, 0, 0.3504], ["Se", "2d", "1/3", "2/3", 0.0658], ["Se", "2d", "1/3", "2/3", 0.7918]], "relaxed_in": "r²SCAN+rVV10", "starting_structure": "a guess, made by putting other elements into a known structure and scaling its cell"}, "values": {"has_imaginary_modes": true, "most_imaginary_frequency_cm-1": -48, "most_imaginary_at": "L", "highest_frequency_cm-1": 284, "optical_frequencies_at_gamma_cm-1": [13, 13, 23, 23, 28, 38, 61, 61, 63, 63, 65, 65, 78, 78, 96, 100, 147, 147, 148, 148, 148, 148, 150, 150, 165, 171, 225, 225, 229, 241, 256, 256, 284], "frequencies_at_zone_boundary_cm-1": {"L": [-48, -46, 50, 57, 79, 81, 82, 87, 87, 93, 96, 98, 100, 102, 109, 114, 118, 119, 121, 121, 125, 144, 144, 146, 146, 147, 147, 161, 161, 189, 190, 199, 201, 229, 229, 246], "M": [-48, -46, 49, 58, 78, 82, 83, 85, 89, 92, 97, 97, 101, 101, 109, 114, 117, 119, 121, 123, 124, 144, 144, 146, 146, 147, 147, 160, 161, 188, 191, 199, 201, 229, 229, 246], "A": [10, 10, 11, 11, 15, 19, 26, 26, 40, 61, 61, 63, 63, 64, 64, 78, 78, 95, 100, 147, 147, 148, 148, 148, 148, 150, 150, 169, 171, 225, 225, 237, 238, 256, 256, 284]}, "dispersion_cm-1": {"(ζ, 0, 0)": {"ζ = 0": [0, 0, 0, 13, 13, 23, 23, 28, 38, 61, 61, 63, 63, 65, 65, 78, 78, 96, 100, 147, 147, 148, 148, 148, 148, 150, 150, 165, 171, 225, 225, 229, 241, 256, 256, 284], "ζ = 1/4*": [28, 31, 40, 59, 63, 66, 69, 69, 71, 71, 94, 99, 100, 103, 108, 108, 110, 123, 124, 137, 138, 139, 139, 141, 143, 147, 150, 162, 165, 209, 211, 212, 214, 216, 223, 260], "ζ = 1/2": [-48, -46, 49, 58, 78, 82, 83, 85, 89, 92, 97, 97, 101, 101, 109, 114, 117, 119, 121, 123, 124, 144, 144, 146, 146, 147, 147, 160, 161, 188, 191, 199, 201, 229, 229, 246]}, "(ζ, ζ, 0)": {"ζ = 0": [0, 0, 0, 13, 13, 23, 23, 28, 38, 61, 61, 63, 63, 65, 65, 78, 78, 96, 100, 147, 147, 148, 148, 148, 148, 150, 150, 165, 171, 225, 225, 229, 241, 256, 256, 284], "ζ = 1/3*": [46, 46, 49, 54, 82, 82, 101, 101, 104, 104, 118, 118, 121, 125, 125, 129, 130, 130, 131, 131, 132, 140, 140, 140, 140, 144, 144, 163, 163, 176, 176, 179, 179, 202, 216, 216], "ζ = 1/2": [-48, -46, 49, 58, 78, 82, 83, 85, 89, 92, 97, 97, 101, 101, 109, 114, 117, 119, 121, 123, 124, 144, 144, 146, 146, 147, 147, 160, 161, 188, 191, 199, 201, 229, 229, 246]}, "(0, 0, ζ)": {"ζ = 0": [0, 0, 0, 13, 13, 23, 23, 28, 38, 61, 61, 63, 63, 65, 65, 78, 78, 96, 100, 147, 147, 148, 148, 148, 148, 150, 150, 165, 171, 225, 225, 229, 241, 256, 256, 284], "ζ = 1/4*": [6, 6, 9, 13, 13, 24, 25, 25, 39, 61, 61, 63, 63, 64, 64, 78, 78, 96, 100, 147, 147, 148, 148, 148, 148, 150, 150, 167, 171, 225, 225, 232, 240, 256, 256, 284], "ζ = 1/2": [10, 10, 11, 11, 15, 19, 26, 26, 40, 61, 61, 63, 63, 64, 64, 78, 78, 95, 100, 147, 147, 148, 148, 148, 148, 150, 150, 169, 171, 225, 225, 237, 238, 256, 256, 284]}}, "density_of_states": {"bin_width_cm-1": 20, "percent_of_modes": [1, 4, 5, 10, 10, 15, 16, 15, 3, 5, 8, 4, 2, 1, 0], "percent_imaginary": 1.6}, "mean_frequency_cm-1": null, "zero_point_energy_meV_per_atom": null, "vibrational_entropy_J_per_K_mol_atoms": null, "isochoric_heat_capacity_J_per_K_mol_atoms": null}, "measured": ["Measured on AsSe (P21/c): highest zone-centre phonon 253 cm⁻¹ (far-infrared spectrum)."], "ground_state": {"method": "r²SCAN+rVV10", "program": "our DFT code", "energy_above_hull_meV_per_atom": 35, "magnetic_order": "none"}, "notes_on_the_results": {"notes": ["The imaginary modes weren't calculated again with more k-points, although too few can make one where the bands are steep.", "There are imaginary modes at 2 of the 4 wavevectors that were calculated. The lowest calculated mode is 48i cm⁻¹ at L. It has 94% of its kinetic energy on As, and moves the atoms mostly along c. As moves furthest. So the crystal, as calculated, would distort at 0 K, unless zero-point motion prevents it. Heat can make such a structure stable, which harmonic phonons can't show.", "The sums over the modes don't count as values, since they need every mode to be real. With every imaginary mode, which is 1.6% of all, taken as a real one of the same size, the sums over the zone give a mean frequency of 127 cm⁻¹, a zero-point energy of 23.6 meV per atom, and at 298 K an entropy of 40.7 and a heat capacity of 24.0 J/(K·mol of atoms).", "It's calculated as a metal, without LO–TO splitting, so if the real crystal has a gap, the top of each band of modes may be too low.", "The remaining notes are on the crystal's structure and ground state.", "Another structure of this formula, a measured one (COD 9013605) in space group P2_1/c, made of separate As₄Se₄ molecules, lies 30 meV per atom below the crystal.", "The ground state's bands, in r²SCAN+rVV10, touch or overlap only slightly, and that functional can close a real gap."]}, "run_times": {"this_property": ["Our DFT code, r²SCAN+rVV10 single point, 43 runs: from 11 s (12 atoms, 288 k-points) to 86 s (24 atoms, 144 k-points) on 16 vCPUs (AMD EPYC), summing to 39 min.", "phonopy, phonon spectrum and thermal properties from given force constants (12 atoms): 1 s on 4 vCPUs (Intel Xeon).", "phonopy, phonon density of states from given force constants (12 atoms): 1 s on 4 vCPUs (Intel Xeon).", "phonopy, phonon dispersion from given force constants (12 atoms): 1 s on 4 vCPUs (Intel Xeon).", "Together these used 11 vCPU-hours."]}}